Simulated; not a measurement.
{"material": "amorphous SiO₂/largely crystalline HfO₂ with an oxide layer of 50% Rb and 50% Zr", "family": "dipole layers between amorphous silica and largely crystalline hafnia", "design": {"dopant": "Rb", "codopant": "Zr", "share": 50}, "added_cations_1e14_per_cm2": {"Rb": 3.63, "Zr": 3.63}, "method": "Learned potentials made this structure. NEP89 quenched the two films, and PET-MAD relaxed them, and then, with every mass set to 25 u, melted the middle of the stack at 5000 K, held it at 3200 K for 4.5 ps, cooled it to 1400 K in 9 ps and then to 100 K, and relaxed it. r²SCAN at 500 eV (PAW, Γ point, dipole correction) then relaxed it for up to 12 steps, towards 0.12 eV/Å. Atoms tagged 0 stayed where the potentials put them, and those tagged 2 moved as one body. The undoped stacks' and crystalline oxides' values were calculated beforehand in the DFT code, with the same PAW files. A threshold shift is the vacuum step of a blank, which is the same stack with a layer of HfO₂, less this stack's.", "check_against_measurements": "This method missed its check: for six elements, differences between mean shifts were 0.32 V off, where 0.25 was allowed and predicting no change gives 0.44. That supports a large change's direction, and not its size. The other quantities are unchecked. No measured shift was compared for Rb. No measured shift was compared for Zr.", "limits": "There is no silicon channel, gate metal or fixed charge, and the layer was put at the interface by hand. The potentials have no explicit long-range electrostatics. PET-MAD's energies favour large dipoles more than r²SCAN's do, so it probably exaggerates differences between layers. The slab's free faces can set its gap. The melt's height is fixed by an assumed volume for each oxide, which the added thickness mostly repeats.", "note": "This is one small glass. Its step scatters from glass to glass by 0.6 to 1.2 V, depending on the layer, so only the mean of many is a prediction. A state's shares are as the DFT code divides it among the atoms, and another division would give other shares.", "zero_of_the_shifts": "The blank only adds HfO₂ to HfO₂, which should shift nothing, yet its vacuum step lies 0.26 ± 0.05 V from that of the stack with no layer, for an unknown cause. So the zero of these shifts is unsure by about that much, and those from the blank were mostly more negative than the measured ones.", "threshold_shift_of_all_cells_V": {"mean": -1.13, "standard_error": 0.084, "cells": 127, "mean_from_the_stack_with_no_layer": -0.869}, "r2SCAN": {"vacuum_step_hafnia_less_silica_eV": -1.438, "slab_gap_eV": 4.008, "highest_filled_state_shares": {"O": 0.92, "Si": 0.05, "Hf": 0.0, "Rb": 0.02, "Zr": 0.0}, "lowest_empty_state_shares": {"O": 0.39, "Si": 0.0, "Hf": 0.55, "Rb": 0.0, "Zr": 0.06}, "threshold_shift_V": -0.947, "largest_force_left_eV_per_angstrom": 0.068, "dopants": {"Rb": {"effective_coordination_number": 5.22, "oxygen_bond_angstrom": 2.961, "share_of_its_oxygens_on_Si": 0.65, "share_of_its_oxygens_on_Hf": 0.4}, "Zr": {"effective_coordination_number": 4.93, "oxygen_bond_angstrom": 2.049, "share_of_its_oxygens_on_Si": 0.32, "share_of_its_oxygens_on_Hf": 0.68}}, "Si_O_Si_bridges": 43, "oxygens_on_one_Si": 10, "O_O_bonds": 0}, "structure_from_the_learned_potentials": {"cell_angstrom": [10.5, 10.5, 29.0], "elements": "O Si Si Si O O O Si O O O Si Si O Si O Si Si Si O Si O O Si O O O Si Si O O O O O Si O O Si O O Si O O O O Si O O Si O O O O Si O Si O O O Si Si O O Si O O O O O O O O Hf O O Hf O O O O Hf O O Hf Hf O Hf O O O Hf O Hf O O O O O Hf O Hf O O O Hf O O Hf O O Hf Hf O O Hf O O O O Hf Hf O O O O Hf O Hf O O Hf O O O Hf O O O Hf O Hf O O Hf Rb Zr O O Rb O Zr O O O Zr O Rb O Zr Rb O O", "tags": "111000111110010001101110010110011100010110000011001010110000011100100001212122111212211222111112212121112212111121222211221111222212112222221121111111111111111111", "positions_angstrom": [[3.446, 3.598, 11.883], [4.365, 4.677, 11.111], [6.56, 7.153, 9.018], [1.159, 3.825, 5.806], [6.919, 7.622, 5.822], [6.469, 1.469, 6.043], [8.179, 2.621, 10.11], [9.327, 3.486, 10.833], [2.022, 1.563, 12.584], [10.191, 2.635, 11.888], [3.557, 8.853, 10.907], [8.874, 3.632, 6.131], [10.361, 4.846, 8.307], [4.593, 1.837, 13.259], [3.841, 4.795, 5.61], [1.033, 4.197, 7.393], [7.846, 0.888, 6.72], [8.161, 0.987, 9.854], [3.272, 10.166, 10.037], [4.77, 3.497, 5.211], [7.237, 5.486, 11.454], [9.793, 0.696, 9.938], [4.317, 10.334, 14.781], [8.081, 8.376, 6.706], [1.217, 0.791, 8.043], [7.202, 6.584, 12.603], [1.856, 8.238, 7.224], [4.411, 1.448, 14.84], [0.492, 10.48, 9.204], [8.982, 2.022, 6.425], [10.392, 9.069, 8.675], [5.927, 4.51, 11.515], [5.745, 7.871, 10.208], [5.036, 8.107, 12.875], [2.26, 1.358, 6.94], [3.602, 4.779, 7.209], [3.718, 9.927, 8.433], [0.655, 2.249, 13.115], [2.317, 4.683, 5.017], [8.577, 4.608, 11.729], [3.492, 1.979, 12.063], [7.567, 8.204, 8.265], [1.594, 2.268, 5.791], [10.159, 4.002, 5.18], [4.715, 6.122, 5.288], [6.066, 3.047, 6.094], [3.949, 6.231, 11.323], [7.413, 0.182, 10.955], [0.318, 7.854, 7.699], [0.245, 6.421, 8.473], [1.665, 10.22, 10.257], [8.157, 9.908, 6.164], [9.076, 0.149, 15.966], [4.162, 3.597, 8.151], [10.32, 4.185, 9.765], [4.612, 7.748, 11.378], [7.372, 3.883, 5.57], [3.384, 2.216, 7.752], [7.768, 0.681, 8.306], [3.17, 9.232, 7.057], [5.41, 7.195, 6.298], [4.126, 4.184, 9.606], [7.397, 6.036, 9.886], [0.059, 0.575, 15.527], [5.585, 6.609, 7.813], [2.811, 0.039, 6.164], [3.851, 1.044, 10.754], [9.612, 7.793, 6.578], [8.996, 4.578, 7.454], [4.389, 8.449, 6.366], [5.712, 3.369, 7.666], [7.082, 10.269, 18.088], [4.232, 10.469, 23.554], [7.443, 5.206, 20.224], [5.704, 10.47, 22.169], [4.364, 5.895, 16.503], [2.94, 8.727, 23.926], [8.225, 6.968, 21.975], [1.978, 3.46, 18.192], [4.681, 6.936, 18.236], [3.334, 3.614, 19.841], [8.228, 3.469, 21.976], [6.889, 8.692, 20.302], [4.232, 3.47, 23.557], [6.816, 5.222, 22.46], [4.335, 8.794, 19.964], [0.732, 5.221, 18.491], [5.7, 6.971, 22.167], [0.133, 1.719, 23.977], [0.133, 8.721, 23.979], [8.006, 10.482, 19.857], [0.389, 4.897, 16.577], [8.152, 3.329, 19.796], [6.988, 1.716, 20.387], [1.838, 5.142, 20.284], [2.979, 10.47, 21.968], [5.38, 8.718, 23.982], [9.399, 8.994, 19.773], [9.484, 3.469, 23.557], [1.849, 8.706, 20.342], [1.566, 5.224, 22.455], [1.456, 10.375, 18.413], [3.416, 7.637, 15.812], [2.988, 4.96, 15.501], [1.57, 1.722, 22.454], [0.448, 6.973, 22.164], [4.274, 1.786, 19.305], [6.82, 1.72, 22.462], [4.1, 10.043, 17.808], [1.857, 1.734, 20.287], [5.699, 8.696, 18.329], [8.185, 7.073, 19.834], [5.704, 3.471, 22.17], [4.37, 5.205, 20.202], [1.568, 8.722, 22.452], [0.453, 10.471, 22.163], [0.131, 5.221, 23.979], [5.378, 5.221, 23.983], [7.47, 7.522, 18.044], [1.753, 3.533, 15.881], [9.482, 6.97, 23.556], [8.23, 10.464, 21.976], [6.079, 8.579, 16.181], [10.05, 8.255, 17.014], [3.102, 1.975, 15.627], [3.104, 10.422, 19.726], [2.977, 3.472, 21.972], [9.487, 10.468, 23.556], [8.191, 5.222, 23.93], [8.193, 1.722, 23.931], [0.5, 8.451, 18.725], [2.937, 5.226, 23.926], [9.98, 3.724, 19.071], [7.213, 3.11, 18.065], [6.818, 8.72, 22.46], [2.973, 6.979, 21.97], [0.452, 3.472, 22.164], [2.941, 1.723, 23.925], [4.229, 6.972, 23.555], [5.381, 1.72, 23.982], [3.372, 6.927, 19.88], [1.964, 6.948, 18.336], [8.191, 8.719, 23.933], [5.473, 2.357, 17.687], [8.943, 8.54, 11.443], [8.214, 8.908, 16.497], [10.356, 1.137, 13.993], [9.389, 1.37, 19.47], [0.877, 6.937, 14.71], [5.694, 1.934, 15.72], [3.133, 9.522, 16.087], [8.192, 8.129, 14.656], [1.242, 9.964, 15.502], [0.462, 1.834, 16.541], [0.612, 1.848, 18.655], [5.894, 5.855, 15.288], [8.276, 4.366, 15.78], [4.55, 4.056, 17.681], [6.305, 7.541, 14.32], [7.448, 1.425, 13.284], [10.01, 6.586, 19.269], [0.908, 3.512, 14.071]]}, "structure_after_r2SCAN": {"cell_angstrom": [10.5, 10.5, 29.0], "elements": "O Si Si Si O O O Si O O O Si Si O Si O Si Si Si O Si O O Si O O O Si Si O O O O O Si O O Si O O Si O O O O Si O O Si O O O O Si O Si O O O Si Si O O Si O O O O O O O O Hf O O Hf O O O O Hf O O Hf Hf O Hf O O O Hf O Hf O O O O O Hf O Hf O O O Hf O O Hf O O Hf Hf O O Hf O O O O Hf Hf O O O O Hf O Hf O O Hf O O O Hf O O O Hf O Hf O O Hf Rb Zr O O Rb O Zr O O O Zr O Rb O Zr Rb O O", "tags": "111000111110010001101110010110011100010110000011001010110000011100100001212122111212211222111112212121112212111121222211221111222212112222221121111111111111111111", "positions_angstrom": [[3.577, 3.484, 11.937], [4.418, 4.585, 11.11], [6.586, 7.125, 8.998], [1.159, 3.825, 5.806], [6.919, 7.622, 5.822], [6.469, 1.469, 6.043], [8.171, 2.555, 10.136], [9.352, 3.407, 10.813], [2.072, 1.453, 12.489], [10.22, 2.54, 11.849], [3.557, 8.745, 10.876], [8.874, 3.632, 6.131], [10.361, 4.846, 8.307], [4.639, 1.59, 13.24], [3.841, 4.795, 5.61], [1.033, 4.197, 7.393], [7.846, 0.888, 6.72], [8.179, 0.926, 9.854], [3.297, 10.09, 10.037], [4.77, 3.497, 5.211], [7.284, 5.396, 11.348], [9.817, 0.688, 9.93], [4.355, 10.015, 14.725], [8.081, 8.376, 6.706], [1.217, 0.791, 8.043], [7.181, 6.5, 12.476], [1.856, 8.238, 7.224], [4.458, 1.125, 14.792], [0.514, 10.468, 9.205], [8.982, 2.022, 6.425], [10.392, 9.069, 8.675], [5.999, 4.394, 11.382], [5.777, 7.807, 10.205], [5.081, 8.057, 12.858], [2.26, 1.358, 6.94], [3.602, 4.779, 7.209], [3.718, 9.927, 8.433], [0.685, 2.068, 13.039], [2.317, 4.683, 5.017], [8.639, 4.567, 11.687], [3.567, 1.858, 12.047], [7.567, 8.204, 8.265], [1.594, 2.268, 5.791], [10.159, 4.002, 5.18], [4.715, 6.122, 5.288], [6.066, 3.047, 6.094], [4.02, 6.14, 11.355], [7.462, 0.043, 10.915], [0.318, 7.854, 7.699], [0.245, 6.421, 8.473], [1.689, 10.17, 10.247], [8.157, 9.908, 6.164], [9.156, -0.183, 15.802], [4.162, 3.597, 8.151], [10.333, 4.129, 9.741], [4.652, 7.674, 11.372], [7.372, 3.883, 5.57], [3.384, 2.216, 7.752], [7.768, 0.681, 8.306], [3.17, 9.232, 7.057], [5.41, 7.195, 6.298], [4.053, 4.144, 9.615], [7.452, 5.984, 9.8], [0.135, 0.267, 15.377], [5.585, 6.609, 7.813], [2.811, 0.039, 6.164], [3.922, 0.952, 10.726], [9.612, 7.793, 6.578], [8.996, 4.578, 7.454], [4.389, 8.449, 6.366], [5.712, 3.369, 7.666], [7.22, 9.895, 17.983], [4.374, 10.07, 23.435], [7.579, 4.809, 20.107], [5.846, 10.071, 22.05], [4.466, 5.551, 16.393], [3.081, 8.327, 23.808], [8.366, 6.569, 21.856], [2.091, 3.088, 18.07], [4.81, 6.568, 18.131], [3.461, 3.239, 19.727], [8.369, 3.07, 21.857], [7.01, 8.305, 20.183], [4.374, 3.07, 23.438], [6.958, 4.823, 22.342], [4.458, 8.422, 19.863], [0.837, 4.843, 18.421], [5.841, 6.571, 22.048], [0.275, 1.32, 23.858], [0.274, 8.321, 23.861], [8.146, 10.09, 19.749], [0.455, 4.559, 16.519], [8.286, 2.938, 19.675], [7.121, 1.326, 20.261], [1.971, 4.753, 20.181], [3.12, 10.071, 21.85], [5.522, 8.319, 23.863], [9.525, 8.6, 19.665], [9.626, 3.07, 23.438], [1.972, 8.324, 20.219], [1.707, 4.825, 22.336], [1.61, 9.978, 18.246], [3.539, 7.325, 15.732], [3.068, 4.64, 15.41], [1.711, 1.322, 22.335], [0.59, 6.574, 22.045], [4.408, 1.421, 19.228], [6.961, 1.32, 22.343], [4.227, 9.696, 17.714], [1.975, 1.326, 20.161], [5.814, 8.331, 18.224], [8.293, 6.683, 19.708], [5.846, 3.071, 22.051], [4.492, 4.827, 20.083], [1.71, 8.323, 22.334], [0.595, 10.072, 22.045], [0.272, 4.822, 23.861], [5.519, 4.822, 23.864], [7.592, 7.138, 17.921], [1.838, 3.226, 15.82], [9.624, 6.571, 23.438], [8.372, 10.064, 21.858], [6.189, 8.278, 16.109], [10.179, 7.922, 16.896], [3.147, 1.65, 15.561], [3.23, 10.044, 19.603], [3.118, 3.073, 21.854], [9.629, 10.068, 23.437], [8.332, 4.823, 23.812], [8.335, 1.323, 23.813], [0.619, 8.067, 18.612], [3.078, 4.827, 23.807], [10.134, 3.322, 19.022], [7.358, 2.774, 17.938], [6.959, 8.321, 22.341], [3.114, 6.58, 21.852], [0.593, 3.073, 22.046], [3.082, 1.324, 23.807], [4.371, 6.572, 23.436], [5.522, 1.32, 23.864], [3.496, 6.552, 19.765], [2.083, 6.558, 18.227], [8.332, 8.32, 23.814], [5.615, 1.99, 17.622], [9.034, 8.416, 11.382], [8.334, 8.572, 16.406], [10.426, 0.881, 13.86], [9.509, 0.966, 19.308], [0.933, 6.579, 14.584], [5.762, 1.568, 15.662], [3.165, 9.196, 16.026], [8.255, 7.848, 14.559], [1.307, 9.653, 15.325], [0.534, 1.491, 16.429], [0.734, 1.47, 18.53], [5.952, 5.566, 15.137], [8.364, 4.046, 15.578], [4.671, 3.678, 17.568], [6.339, 7.317, 14.245], [7.507, 0.853, 13.4], [10.119, 6.217, 19.151], [0.915, 3.282, 14.053]]}, "run_times": ["melt and quench of 2 cells with the learned potential PET-MAD, 64 runs (162 atoms): 2,123 to 4,220 s each on 4 vCPUs (AMD EPYC, Intel Xeon).", "r²SCAN relaxation, 127 runs (162 atoms): 100 to 1,238 s each on 16 vCPUs (AMD EPYC, Intel Xeon).", "HSE06 single point, 4 runs (162 atoms): 411 to 592 s each on 16 vCPUs (AMD EPYC)."]}